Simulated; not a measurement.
{"material": "amorphous In₇₁W₁₆Zn₁₃ oxide", "nominal_atomic_percent": {"In": 26.54, "O": 62.62, "W": 5.98, "Zn": 4.86}, "how_its_cells_were_made": "The learned potential PET-MAD-S 1.6 cooled 6 melts of about 100 atoms (starting temperature 3100 to 3400 K) at 68 to 74 K/ps, with its pressure corrected to DFT's, to 45% of their starting temperature, and then to 300 K in a few ps. VASP, in r²SCAN+rVV10 without spin, then relaxed each glass's atoms and volume at 0 K. Springs kept the hot anions from pairing. So fast a quench leaves more disorder than a real glass has, and the composition may really crystallise or unmix.", "cell": "Number 5 of 5. One cell's values scatter about the glass's.", "atoms_in_the_cell": {"In": 26, "O": 62, "W": 6, "Zn": 5}, "structure": {"method": "A learned potential's quench, last relaxed in r²SCAN+rVV10 by our DFT code.", "cubic_cell_side_angstrom": 10.853, "positions_angstrom": {"In": [[8.94, 8.4, 4.17], [0.42, 1.05, 9.1], [10.21, 2.5, 3.64], [4.73, 2.56, 0.02], [7.61, 3.03, 5.7], [5.75, 10.43, 0.49], [4.27, 7.22, 5.57], [10.68, 10.34, 1.34], [6.08, 7.8, 2.38], [1.32, 8.44, 3.39], [4.87, 7.08, 9.5], [9.65, 2.67, 0.57], [5.25, 2.78, 3.09], [9.78, 3.74, 8.25], [3.81, 5.68, 2.0], [7.52, 6.62, 7.58], [4.34, 10.25, 4.07], [4.05, 1.99, 6.35], [7.12, 4.63, 0.32], [7.54, 0.54, 3.05], [1.86, 9.9, 6.26], [6.51, 10.13, 6.68], [1.42, 7.69, 9.27], [5.76, 4.25, 8.21], [0.74, 5.66, 1.62], [2.25, 4.48, 9.13]], "O": [[5.2, 4.13, 1.39], [10.13, 10.55, 7.86], [9.45, 1.06, 2.08], [2.83, 8.76, 4.75], [9.35, 1.89, 9.54], [0.36, 7.1, 0.1], [8.48, 9.79, 5.7], [4.63, 7.18, 0.75], [4.04, 3.49, 9.16], [9.74, 9.64, 10.41], [7.19, 6.06, 1.88], [3.12, 0.49, 5.38], [0.09, 7.55, 4.86], [0.14, 10.74, 5.28], [5.45, 6.35, 7.19], [1.16, 2.77, 4.58], [8.77, 7.38, 9.23], [4.79, 6.69, 3.6], [0.2, 3.45, 1.91], [6.58, 2.97, 9.85], [9.15, 4.08, 4.51], [10.27, 8.9, 2.7], [5.79, 2.95, 6.67], [7.82, 6.64, 4.35], [3.02, 6.4, 9.0], [5.76, 1.02, 4.23], [3.86, 3.41, 4.61], [9.37, 6.77, 6.63], [2.24, 4.77, 3.25], [2.19, 7.15, 2.08], [2.4, 6.05, 5.7], [6.49, 5.8, 9.51], [5.02, 9.17, 9.71], [2.12, 0.21, 8.14], [3.61, 8.86, 7.56], [4.68, 9.54, 2.09], [2.66, 3.56, 6.8], [1.02, 8.18, 7.26], [3.54, 2.01, 1.83], [7.41, 9.32, 3.02], [9.14, 4.48, 10.23], [6.31, 1.32, 1.48], [4.87, 0.39, 7.77], [7.21, 8.74, 8.08], [7.98, 4.42, 7.38], [7.69, 0.96, 7.06], [8.66, 1.42, 4.63], [7.25, 10.7, 9.79], [9.81, 5.84, 2.67], [0.8, 1.03, 0.27], [5.48, 9.0, 5.35], [1.87, 9.99, 2.02], [7.21, 8.52, 0.37], [8.26, 3.7, 1.87], [4.04, 0.58, 10.39], [2.31, 4.67, 0.51], [0.4, 5.84, 8.3], [0.36, 4.82, 5.87], [0.76, 3.11, 8.97], [6.72, 4.03, 3.99], [9.94, 2.16, 6.73], [2.45, 9.29, 10.12]], "W": [[3.71, 10.17, 8.77], [2.19, 4.18, 5.1], [8.16, 9.04, 9.81], [9.57, 0.4, 6.31], [8.21, 5.18, 3.28], [0.26, 6.55, 6.43]], "Zn": [[7.53, 1.55, 8.93], [3.13, 8.57, 1.04], [2.6, 0.53, 0.94], [9.91, 6.14, 10.07], [2.07, 3.17, 1.85]]}}, "density": {"method": "The volume that VASP's r²SCAN+rVV10 gave after the learned potential's quench.", "known_error": "It was 4% from the measured density (root mean square) in 45 oxide glasses and dense films.", "g_per_cm3": 7.02}, "thermal_conductivity": {"method": "Calculated by the harmonic theory of Allen and Feldman, in r²SCAN+rVV10 without spin, by our plane-wave PAW DFT code. That relaxed the cell's atoms again at its volume, to 0.003 eV/Å, and found its force constants by perturbation theory, at 500 eV and Γ. They were interpolated to 4×4×4 wavevectors, with the long-ranged forces of the Born charges. A mode's diffusivity sums its couplings to the others by the heat flux, and we gave that sum's delta function a Gaussian's standard deviation of 1 meV, which is four spacings of the lower half of the modes. The modes have Bose–Einstein statistics, and the structure is frozen at every temperature. Anharmonicity, the long free paths of sound waves, any electrons' heat and a film's interfaces are left out.", "known_error": "It usually reads low, and it failed its check on films. For about 55 bulk oxide glasses at room temperature, it gave a median 0.8 of the measured value, and 0.65 to 1.1 for eight in ten. About a quarter of those were measured as diffusivities, which we multiplied by our own heat capacities. For 19 oxide and nitride films the median was 0.8 too, but that range was 0.5 to 1.6, and it predicted the changes between one laboratory's films no better than assuming none. In–Zn and In–Ga–Zn oxides read 0.45 to 0.75, and no oxide of Hf or Zr could be checked. Other temperatures are nearly unchecked, and the cold values can be much lower still, as Si₃N₄'s was at 100 K.", "at_300_k_w_per_m_k": 0.739, "along_x_y_and_z_at_300_k_w_per_m_k": [0.765, 0.723, 0.728], "by_temperature_w_per_m_k": {"100 K": 0.424, "150 K": 0.551, "200 K": 0.638, "250 K": 0.697, "300 K": 0.739, "400 K": 0.79, "500 K": 0.818, "600 K": 0.834}}, "dielectric_response": {"method": "Perturbation theory in r²SCAN+rVV10 by our DFT code, on a shifted 2×2×2 mesh, with the ions' part from the harmonic modes at Γ. One soft mode can dominate that part in a cell.", "known_error": "These weren't themselves checked against measurements. In 356 oxide cells both constants were a median 2% above those of a method in VASP, whose static constant erred by about 25% against measured oxides. That one was 1.6 to 1.8 times too high for five of nine films with much La or Zr, and only 0.4 to 0.6 of the four highest measured constants, those of Nb₂O₅, SrTa₂O₆, LaLuO₃ and a bismuth borate.", "electronic_dielectric_constant": 4.57, "static_dielectric_constant": 18.6, "mean_born_charges_e": {"In": 3.42, "O": -2.23, "W": 6.46, "Zn": 2.14}}, "notes_on_the_results": {"remarks": ["One melt gave no relaxation. The relaxation stalled."]}, "run_times": ["r²SCAN+rVV10 relaxation, perturbation theory with a field and Allen–Feldman sums in our DFT code (99 atoms): 555 s on 16 vCPUs (AMD EPYC)."]}